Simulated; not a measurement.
{"formula": "GaGeBr5", "space_group": "Cc", "property": "orbital make-up of the electronic states", "method": {"name": "r²SCAN+rVV10, with Löwdin's projections of the states", "program": "our DFT code", "known_error": "In our tests on 61 crystals, our DFT code and VASP agreed within 0.05 eV on a centre and 1 point on a share nine times in ten, but another choice of orbitals often changes a share by 10 to 60% of itself, and typically moves a centre by 0.1 eV, or by 0.3 for an early metal's d and 0.7 for a metal's p."}, "notes": ["Our DFT code projects the states on free atoms' orbitals, made orthogonal by Löwdin's method, and our own script averages over energy, so counts and shares are approximate.", "A shell's centre is the mean energy of the middle 80% of its filled states, over all its element's atoms, and its marks are the means around their 10% and 90% points. Its count includes its share of the bonds, so a formally empty shell has one too.", "Energies are from the valence-band top, and states are counted down to −17 eV. A shell may have gaps between its marks, so its centre is a mean and needn't be a level. Weight in a distant band can pull a mark far out, and the centre too.", "The shares of the highest filled and the lowest empty state are means over any states that are degenerate with them. Those within 0.3 eV can differ, since a flatter band nearby can outweigh that state.", "The rest of the states lies in shells that aren't named, such as most elements' outer s, or in no orbital, as between the atoms.", "These states are calculated without spin–orbit coupling, which would split Br 4p.", "The remaining notes are on the crystal's structure and ground state.", "The gap of a halide in r²SCAN+rVV10 is typically 25 to 35% too narrow, by our tests."], "caution": "The crystal's structure or ground state is in some doubt; see the notes after the results.", "structure": {"cell": {"a": 11.127, "b": 9.161, "c": 10.185, "beta": 116.86}, "sites": [["Ga", "4a", 0, 0.1883, 0], ["Ge", "4a", 0.256, 0.2055, 0.7312], ["Br", "4a", 0.0877, 0.2989, 0.5099], ["Br", "4a", 0.134, 0.3121, 0.9145], ["Br", "4a", 0.1456, 0.0603, 0.2191], ["Br", "4a", 0.3339, 0.4464, 0.3181], ["Br", "4a", 0.4212, 0.1178, 0.5965]], "relaxed_in": "r²SCAN+rVV10", "starting_structure": "a calculated one from the Alexandria database"}, "values": {"filled_shells": {"Ga 4s": {"electrons_per_atom": 1.0, "centre_eV": -7.69, "lower_mark_eV": -15.0, "upper_mark_eV": -5.4}, "Ga 4p": {"electrons_per_atom": 1.6, "centre_eV": null, "lower_mark_eV": null, "upper_mark_eV": -2.2}, "Ge 4s": {"electrons_per_atom": 1.9, "centre_eV": -6.0, "lower_mark_eV": -9.7, "upper_mark_eV": -0.4}, "Ge 4p": {"electrons_per_atom": 1.7, "centre_eV": null, "lower_mark_eV": null, "upper_mark_eV": -1.0}, "Br 4p": {"electrons_per_atom": 5.3, "centre_eV": -1.99, "lower_mark_eV": -4.3, "upper_mark_eV": -0.8}}, "shares_within_0.3_eV_of_the_valence_band_top_percent": {"Br 4p": 70, "Ge 4s": 20, "Ge 4p": 8, "Ga 4p": 1, "the rest": 1}, "shares_within_0.3_eV_of_the_conduction_band_bottom_percent": {"Ge 4p": 39, "Br 4p": 26, "Ga 4s": 23, "Ga 4p": 2, "the rest": 10}, "shares_of_the_highest_filled_state_percent": {"Br 4p": 68, "Ge 4s": 22, "Ge 4p": 8, "Ga 4p": 1, "the rest": 1}, "shares_of_the_lowest_empty_state_percent": {"Ge 4p": 41, "Br 4p": 24, "Ga 4s": 22, "Ga 4p": 2, "the rest": 10}}, "ground_state": {"method": "r²SCAN+rVV10", "program": "our DFT code", "energy_above_hull_meV_per_atom": 49, "magnetic_order": "none"}, "notes_on_the_results": {"notes": ["Part of Ga 4p lies far down, among the s bands, which pull its lower mark down to −14.9 eV, and can pull its centre too, which comes out at −6.61 eV, so neither is given as a value.", "Part of Ge 4p lies far down, among the s bands, which pull its lower mark down to −13.1 eV, and can pull its centre too, which comes out at −3.70 eV, so neither is given as a value.", "The remaining notes are on the crystal's structure and ground state.", "The crystal's relaxation moved far from the starting structure."]}, "run_times": {"this_property": ["Our DFT code, r²SCAN+rVV10 single point with density of states (14 atoms, 48 k-points, 486-point k-mesh for the density of states): 92 s on 16 vCPUs (Intel Xeon)."]}}